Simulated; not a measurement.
{"formula": "V2Sb", "space_group": "I4/mmm", "property": "Bader charges", "method": {"name": "r²SCAN, with Bader's analysis of the density", "program": "our DFT code", "known_error": "In our tests on over 100 crystals, our DFT code's and VASP's mean charges of an element differed by 0.01 e in the median, and by about 0.3 e at most, in perchlorates, where our DFT code's match a calculation with all the electrons."}, "notes": ["Sites are numbered by element in the order of the structure's list, and are given only where an element's atoms differ by 0.05 e or more.", "A Bader charge is not an oxidation state: in a salt it's usually smaller, and in an alloy it also counts how the atoms share the space.", "Our own script averages the atoms' charges, and gives any maximum of the density on a bond between two like atoms of a non-metal or metalloid to those atoms.", "Electrons between the atoms, as in an electride, count as an atom's unless the density has a maximum there.", "The values leave out spin–orbit coupling.", "The remaining notes are on the crystal's structure and ground state.", "r²SCAN can give a metal moments that are too large, or that the real one lacks, and can choose the wrong order.", "r²SCAN's large moments on V made several metals' volumes over 5% too large in our tests."], "values": {"mean_charges_e": {"V": 0.56, "Sb": -1.13}, "charges_of_unlike_sites_e": {"V1": 0.54, "V2": 0.59}, "mean_basin_volumes_Å3": {"V": 12.9, "Sb": 28.9}}, "structure": {"cell": {"a": 4.138, "c": 12.77}, "sites": [["V", "4c", 0, 0.5, 0], ["V", "4e", 0, 0, 0.1283], ["Sb", "4e", 0, 0, 0.3515]], "relaxed_in": "r²SCAN", "starting_structure": "a calculated one from the Open Quantum Materials Database"}, "ground_state": {"method": "r²SCAN", "program": "our DFT code", "energy_above_hull_meV_per_atom": 0, "magnetic_order": "antiferromagnetic"}, "run_times": {"this_property": ["Our DFT code, r²SCAN single point with Bader charges (12 atoms, 392 k-points, spin-polarised): 28 s on 16 vCPUs (AMD EPYC)."]}}